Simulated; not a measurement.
{"formula": "Zr7O11N2", "space_group": "P1", "property": "second-order optical susceptibility", "method": {"name": "r²SCAN perturbation theory to third order, for the electrons at low frequency with the ions held", "program": "The DFT code, with our own scripts for the figures over directions", "known_error": "In our tests on 17 crystals with gaps over 1.5 eV in r²SCAN, a main entry was typically 15% from the one measured with infrared light and at worst 3 times it, in NaNO₂, and small entries were far rougher."}, "notes": ["The response has local fields but no excitons, and keeps r²SCAN's own gap, which is about 3.6 eV on its k-mesh, though a mesh can miss the band edges.", "d is half of χ⁽²⁾, in Voigt's notation with x along a and y in the plane of a and b. Symmetry, and Kleinman's at low frequency, gives the entries that aren't listed, and all change sign in the inverted crystal.", "A powder's d is Kurtz and Perry's root mean square over orientations, which ignores phase matching. The largest d is a size, without its sign.", "Miller's ratio is the powder's d over the cube of the mean linear susceptibility.", "The remaining notes are on the crystal's structure and ground state.", "The gap in r²SCAN is typically 20 to 30% too narrow, by our tests."], "values": {"powder_d_pm_per_V": 2.25, "largest_d_with_pump_and_harmonic_polarised_alike_pm_per_V": 4.54, "light_polarised_for_that_d": "at θ = 9° from z and φ = 3° from x", "d_pm_per_V": {"d33": 4.26, "d31": -1.46, "d12": -1.22, "d13": 1.17, "d32": -1.17, "d14": 0.7, "d11": -0.61, "d22": 0.54, "d23": -0.17, "d16": 0.03}, "refractive_indices_for_light_polarised": {"at θ = 64° from z and φ = −66° from x": 2.344, "at θ = 46° from z and φ = 52° from x": 2.35, "at θ = 55° from z and φ = −175° from x": 2.367}, "miller_ratio_pm_per_V": 0.024}, "structure": {"cell": {"a": 8.08, "b": 8.09, "c": 8.12, "alpha": 72.8, "beta": 72.28, "gamma": 72.46}, "sites": [["Zr", "1a", 0, 0, 0], ["Zr", "1a", 0.0128, 0.8403, 0.6352], ["Zr", "1a", 0.0834, 0.5769, 0.284], ["Zr", "1a", 0.1568, 0.3866, 0.9206], ["Zr", "1a", 0.2127, 0.1876, 0.5854], ["Zr", "1a", 0.3302, 0.9456, 0.2369], ["Zr", "1a", 0.3958, 0.6948, 0.8932], ["Zr", "1a", 0.4401, 0.5077, 0.5375], ["Zr", "1a", 0.5212, 0.317, 0.1823], ["Zr", "1a", 0.6052, 0.1012, 0.7932], ["Zr", "1a", 0.6917, 0.8857, 0.4111], ["Zr", "1a", 0.7474, 0.702, 0.0441], ["Zr", "1a", 0.8064, 0.491, 0.7146], ["Zr", "1a", 0.893, 0.2254, 0.3389], ["O", "1a", 0.1144, 0.0537, 0.4419], ["O", "1a", 0.1201, 0.144, 0.1164], ["O", "1a", 0.2007, 0.9408, 0.7674], ["O", "1a", 0.2087, 0.8007, 0.1162], ["O", "1a", 0.2517, 0.7353, 0.4468], ["O", "1a", 0.2734, 0.5959, 0.7648], ["O", "1a", 0.2855, 0.4717, 0.0779], ["O", "1a", 0.308, 0.4175, 0.392], ["O", "1a", 0.442, 0.0655, 0.4048], ["O", "1a", 0.4829, 0.1453, 0.0586], ["O", "1a", 0.5147, 0.871, 0.9381], ["O", "1a", 0.5668, 0.7644, 0.2734], ["O", "1a", 0.5793, 0.7004, 0.6296], ["O", "1a", 0.6401, 0.3881, 0.3508], ["O", "1a", 0.6489, 0.351, 0.6932], ["O", "1a", 0.7791, 0.1266, 0.1886], ["O", "1a", 0.8849, 0.7921, 0.1945], ["O", "1a", 0.9213, 0.6901, 0.509], ["O", "1a", 0.9503, 0.5985, 0.8249], ["O", "1a", 0.9504, 0.4746, 0.1572], ["O", "1a", 0.9843, 0.3671, 0.4853], ["O", "1a", 0.9962, 0.263, 0.8232], ["N", "1a", 0.3509, 0.2653, 0.7179], ["N", "1a", 0.6274, 0.5181, 0.9774], ["N", "1a", 0.7751, 0.0211, 0.5471], ["N", "1a", 0.8458, 0.9315, 0.8737]], "relaxed_in": "r²SCAN", "starting_structure": "a calculated one from the Materials Project"}, "ground_state": {"method": "r²SCAN", "program": "dft", "energy_above_hull_meV_per_atom": 36, "magnetic_order": "none"}, "run_times": {"this_property": ["r²SCAN DFPT Raman tensors and χ⁽²⁾ with their ground state (40 atoms, 2×2×2 k-mesh, 3×3×3 k-mesh for the density and further k-points of its own for the field's response): 6.4 min on 16 vCPUs (AMD EPYC)."]}}